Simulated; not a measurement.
{"formula": "Ge3TeSe2", "space_group": "P3m1", "property": "point defect", "of": {"defect": "N on Se's site", "site": ["Se", "1b", "1/3", "2/3", 0.8038]}, "method": {"name": "HSE06 supercell at one k-point, with the atoms held where r²SCAN+rVV10 left them after a search in PBEsol, and corrected for its size", "program": "VASP 6.6.1, with our DFT code for the band gap and the permittivities, and pydefect 0.10.1 for the correction"}, "notes": ["Only the nearest neighbours are listed, so longer bonds may be left out.", "A shallow level's depth isn't the hybrid's own, since the model takes its mass and permittivity from the study in r²SCAN.", "The remaining notes are on the crystal's structure and ground state.", "Without spin–orbit coupling, a narrow gap in r²SCAN+rVV10 of a compound of Sb, Te, Hg or Tl can be too wide as well as too narrow.", "With spin–orbit coupling a gap in r²SCAN+rVV10 is usually too narrow, so it needn't be nearer the real one than the gap without."], "caution": "Some of these results are doubtful; see the notes after them.", "structure": {"cell": {"a": 4.007, "c": 10.456}, "sites": [["Ge", "1a", 0, 0, 0], ["Ge", "1b", "1/3", "2/3", 0.323], ["Ge", "1c", "2/3", "1/3", 0.6801], ["Te", "1a", 0, 0, 0.4702], ["Se", "1b", "1/3", "2/3", 0.8038], ["Se", "1c", "2/3", "1/3", 0.1246]], "relaxed_in": "r²SCAN+rVV10", "starting_structure": "a calculated one from the Open Quantum Materials Database"}, "values": {"host_band_gap_eV": 0.69, "stable_charges": [0, -1], "transition_levels": [{"charges": "0/-1", "above_valence_band_eV": 0.0, "below_conduction_band_eV": 0.69, "kind": "shallow acceptor"}]}, "ground_state": {"method": "r²SCAN+rVV10", "program": "our DFT code", "energy_above_hull_meV_per_atom": 55, "magnetic_order": "none"}, "notes_on_the_results": {"notes": ["Charges from +1 to −1 were calculated, in a supercell of 54 atoms whose images lie 12.0 Å apart. There, at one mean-value k-point, away from Γ, VASP relaxed nine defect structures with PBEsol, and then, with r²SCAN+rVV10, the best at each charge that the defect held. A relaxation stops, often at its first step in the second functional, once it is predicted to gain under 4 meV more in the first or 8 meV in the second, and that gain is counted. One that runs out of steps may have up to 50 meV left. The size correction (after Kumagai and Oba) uses a static permittivity of 35 to 99 by axis. Of two sites it is on the one that is lowest at a charge of −1, by 0.03 eV in PBEsol. Its other charges were started only there, and on another site its levels may differ.", "VASP then ran HSE06 on two of the defect's structures and on the perfect cell, with the atoms held. Those are the states that were stable in r²SCAN or might become so, and the hybrid hasn't tested any other charge. The valence-band top is the perfect cell's highest level, moved by r²SCAN's step from its k-point to the true top, and the gap of 0.7 eV is HSE06's by our DFT code. These values leave out spin–orbit coupling, which narrows the ground state's gap by 0.12 eV.", "As the Fermi level rises through the gap, the defect's charge goes from 0 to −1. (0/−1) is shallow: no deeper state of its hole was found, and a hydrogen-like model with a calculated band mass of 0.31 free-electron masses binds it by under 0.01 eV. No positive state was found to be stable in the gap.", "Counting from the valence-band top, the study from r²SCAN+rVV10's energies, in the same gap, has (0/−1) shallow, under 0.01 eV from the valence-band top by a hydrogen-like model.", "At a charge of −1, it has 3 Ge at 1.96 Å, where Se had 6 Ge at 2.65 to 3.09 Å (of which 3 Ge are now 3.41 to 3.54 Å away), and lies 0.5 Å off the site.", "In HSE06 some of the charge is in a band at a charge of 0, so that state is left out.", "These further numbers aren't settled. A state at a charge of 0 isn't counted, since some of the charge is in a band. If it is counted, then by HSE06's own states, at 0 and −1, (0/−1) lies 0.04 eV above the valence-band top. The energy of so spread a hole depends on the cell. At its one k-point, the perfect crystal's highest filled level lies 0.12 eV below the valence-band top, and the hole gains up to 0.10 eV by exchange with itself."], "on_the_method": {"known_error": "Only two deep acceptors' levels were checked, which were 0.06 and 0.13 eV deeper than measured."}}, "run_times": {"this_property": ["Our DFT code, r²SCAN single point, 2 runs (6 atoms): 5 s (72 k-points) and 8 s (243 k-points) on 4 vCPUs.", "Our DFT code, r²SCAN single point with band energies (6 atoms, 192 k-points, bands at 124 k-points): 11 s on 16 vCPUs (Intel Xeon).", "Our DFT code, r²SCAN single point with band energies, 2 runs (6 atoms, 192 k-points): 6 s (bands at 15 k-points) and 14 s (bands at 39 k-points) on 4 vCPUs.", "Our DFT code, HSE06 single point with band energies, 2 runs (6 atoms, 144 k-points): 58 s (bands at 1 k-point) and 1.9 min (bands at 5 k-points) on 16 vCPUs.", "Our DFT code, r²SCAN single point with band energies (6 atoms, 144 k-points, bands at 4 k-points): 9 s on 4 vCPUs (Intel Xeon Platinum 8488C).", "Our DFT code, r²SCAN DFPT Γ-point phonons, permittivity and Born charges with their ground state (6 atoms, 243 k-points, 1,125-point k-mesh for the density and further k-points of its own for the field's response): 12 min on 4 vCPUs (Intel Xeon Platinum 8488C).", "pydefect, finite-size charge corrections, 9 runs: 2 to 3 s each on 4 vCPUs, summing to 23 s.", "Its runs, timed or not, include those on the perfect crystal, and the semilocal search for the defect's structures."]}}